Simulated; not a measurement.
{"formula": "Sm2O3", "space_group": "C2/m", "property": "relaxed structure and ground state", "method": {"name": "rev-vdW-DF2", "program": "VASP 6.6.1", "in_general": "The crystal is relaxed with density functional theory in VASP, a plane-wave PAW code, using rev-vdW-DF2, a nonlocal van der Waals functional, with spin. DFT starts from a learned potential's guess (PET-MAD or PET-OMat) where that lies near the starting structure, and from the starting structure too where the guess goes far. A few collinear magnetic orders are tried wherever a moment survives, and the relaxation keeps the starting symmetry unless such an order lowers it. All this is at 0 K, for perfectly ordered crystals, without zero-point energy, spin–orbit coupling or a Hubbard U. VASP gives the energies, forces and stresses, and our own optimiser moves the atoms and the cell, with the stress corrected for the finite cutoff.", "caveats": ["Holding 4f in the core can leave false steps in formation energy against La and Lu, which keep it in the valence. We haven't measured them in rev-vdW-DF2. A frozen 4f shell overstates the lanthanides' contraction. In our r²SCAN tests against measured cells, insulators' volumes were typically 2% too large with Pr or Nd and 1 to 2% too small with Dy to Tm, against 0.5% too large with Y, La or Lu.", "Our PAW files hold the 4f electrons of Sm in the core, as those of a trivalent ion, so its 4f moments and levels are left out unless a method treats that shell by name."]}, "notes": ["Sm is calculated as trivalent, with its 4f electrons held in the core, so their moment and levels are left out.", "Holding 4f in the core can leave false steps in formation energy against La and Lu, which keep it in the valence. We haven't measured them in rev-vdW-DF2. A frozen 4f shell overstates the lanthanides' contraction. In our r²SCAN tests against measured cells, insulators' volumes were typically 2% too large with Pr or Nd and 1 to 2% too small with Dy to Tm, against 0.5% too large with Y, La or Lu."], "structure": {"cell": {"a": 14.225, "b": 3.615, "c": 8.862, "beta": 99.88}, "sites": [["Sm", "4i", 0.135, 0, 0.4878], ["Sm", "4i", 0.19, 0, 0.1375], ["Sm", "4i", 0.4663, 0, 0.1881], ["O", "2a", 0, 0, 0], ["O", "4i", 0.0269, 0, 0.6556], ["O", "4i", 0.2961, 0, 0.374], ["O", "4i", 0.3248, 0, 0.028], ["O", "4i", 0.3711, 0, 0.7151]], "relaxed_in": "rev-vdW-DF2", "starting_structure": "a measured one from the Crystallography Open Database", "before_relaxation": {"space_group": "C2/m", "cell": {"a": 14.197, "b": 3.627, "c": 8.856, "beta": 99.99}, "sites": [["Sm", "4i", 0.1346, 0, 0.49], ["Sm", "4i", 0.19, 0, 0.1378], ["Sm", "4i", 0.4663, 0, 0.1879], ["O", "2a", 0, 0, 0], ["O", "4i", 0.0259, 0, 0.6562], ["O", "4i", 0.2984, 0, 0.3738], ["O", "4i", 0.325, 0, 0.0265], ["O", "4i", 0.3711, 0, 0.7136]]}}, "values": {"volume_Å3_per_atom": 14.96, "density_g_per_cm3": 7.74, "formation_energy_eV_per_atom": -3.588, "band_gap_eV": 3.77, "least_direct_gap_eV": 3.89, "magnetic_order_without_4f_moments": "none"}, "measured": ["Measured at an unlisted temperature: a = 14.197 Å, b = 3.627 Å, c = 8.856 Å and β = 99.99° (Schleid and Meyer, Journal of the Less-Common Metals 149, 73, 1989; COD 1530724). The relaxed volume is the same. In the measured cell, the relaxed fractional coordinates put every atom within 0.04 Å of its measured place."], "notes_on_the_results": {"notes": ["Relaxed Sm₂O₃: space group C2/m, 15 atoms in the primitive cell, 14.96 Å³ per atom, 7.74 g/cm³", "Neighbours: Sm1 and Sm2 have 7 O at 2.29 to 2.77 Å. Sm3 has 6 O at 2.26 to 2.56 Å [SmO₆ octahedron, uneven bonds, angles 81 to 109°; 1 more O at 3.15 Å]. O1 has 6 Sm (4 at 2.56 and 2 at 2.77 Å). O2 has 4 Sm (2 at 2.27, 1 at 2.32 and 1 at 2.43 Å). O3 has 4 Sm (2 at 2.31, 1 at 2.36 and 1 at 2.66 Å). O4 has 4 Sm (1 at 2.26, 1 at 2.29 and 2 at 2.31 Å). O5 has 5 Sm (1 at 2.33, 2 at 2.47 and 2 at 2.54 Å). The shortest Sm–Sm distance is 3.33 Å.", "Formation energy: −3.588 eV per atom, from rhombohedral Sm (space group R-3m) and O₂ molecules.", "Magnetism: no moments survive from a start with parallel spins. Sm's 4f moment is left out, since its 4f electrons are held in the core.", "Band gap (rev-vdW-DF2): 3.77 eV, indirect, from a point near k = (0, 0.53, 0) to the zone-boundary point k = (1, 0, 0). The least direct gap is 3.89 eV, at a point near k = (0.88, 0, −0.06). Here k is in the reciprocal axes of the conventional cell."]}, "run_times": {"this_calculation": ["VASP, rev-vdW-DF2 single point, 2 runs (15 atoms): 28 s (25 k-points, spin-polarised, light settings) and 95 s (108 k-points) on 32 vCPUs (AMD EPYC).", "The learned potential PET-OMat, finite-difference Hessian to precondition DFT's relaxation (15 atoms): 10 s on 4 vCPUs (Intel Xeon).", "VASP, rev-vdW-DF2 relaxation (15 atoms, 25 k-points, 3 steps): 79 s on 32 vCPUs (AMD EPYC).", "VASP, rev-vdW-DF2 single point with band energies (15 atoms, 60 k-points, bands at 124 k-points): 2.2 min on 32 vCPUs (AMD EPYC).", "Together these used 3.0 vCPU-hours."]}}